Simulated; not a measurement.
{"formula": "ScHfZnGa", "space_group": "P4mm", "property": "plasma frequency and Fermi velocity", "method": {"name": "r²SCAN", "program": "The DFT code and BoltzTraP2 26.3.1", "known_error": "In our tests on 28 metals, its plasma frequencies missed the measured ones by 13% in the median and were mostly too high, most of all in the magnets Fe and FeSn, at 1.7 and 2.6 times the measured."}, "notes": ["BoltzTraP2 interpolated the bands from 1680 irreducible k-points. The sums over the Fermi surface are at 300 K, without spin–orbit coupling. The plasma frequency is Drude's, unscreened. All electrons are taken to have one mean free path λ, which isn't calculated. Correlations that make electrons heavier are left out.", "These are the figures of the magnetic order that is given, and can change much with that order."], "caution": "The crystal's structure or ground state is in some doubt; see the notes after the results.", "structure": {"cell": {"a": 3.285, "c": 6.692}, "sites": [["Sc", "1a", 0, 0, 0], ["Hf", "1a", 0, 0, 0.4936], ["Zn", "1b", 0.5, 0.5, 0.2466], ["Ga", "1b", 0.5, 0.5, 0.7486]], "relaxed_in": "r²SCAN", "starting_structure": "a calculated one from the Alexandria database"}, "values": {"plasma_frequency_eV": 2.37, "rms_fermi_velocity_1e5_m_per_s": 3.93, "resistivity_times_mean_free_path_1e-16_ohm_m2": 39.7, "lowest_plasma_frequency_eV": 2.05, "highest_plasma_frequency_eV": 2.51, "resistivity_times_mean_free_path_along_best_axis_1e-16_ohm_m2": 35.7, "resistivity_times_mean_free_path_along_worst_axis_1e-16_ohm_m2": 51.1, "spin_polarisation_of_current_percent": -9}, "ground_state": {"method": "r²SCAN", "program": "dft", "energy_above_hull_meV_per_atom": 82, "magnetic_order": "ferromagnetic", "kind_of_order_is_decided_in_this_method": false}, "notes_on_the_results": {"notes": ["The plasma frequency is 2.51 eV in the ab plane and 2.05 along c, with a root mean square of 2.37.", "The resistivity times λ is 35.7 × 10⁻¹⁶ Ω m² in the ab plane and 51.1 along c, with a harmonic mean of 39.7.", "The mean plasma frequency is 1.60 eV for the majority spin and 1.75 eV for the minority spin, which add in squares. In these sums the two spins have 0.14 and 0.11 states per eV and atom, with root-mean-square velocities of 3.61 and 4.28 × 10⁵ m/s. With one relaxation time, the current's spin polarisation is 9%, in favour of the minority spin.", "The remaining notes are on the crystal's structure and ground state.", "The magnetic order is undecided, since the lowest states are too close to rank with confidence. DFT often gives a metal weak moments that the real one lacks, so this one's may not be real."]}, "run_times": {"this_property": ["r²SCAN single point with band energies, 7 runs (4 atoms, 2,744 k-points, spin-polarised): from 15 s (bands at 660 k-points) to 29 s (bands at 1,680 k-points) on 16 vCPUs, summing to 2.6 min.", "BoltzTraP2, band interpolation and Boltzmann transport, 4 runs (4 atoms, 6 bands): from 5 s (256 irreducible k-points) to 22 s (1,680 irreducible k-points) on 4 vCPUs (AMD EPYC), summing to 41 s.", "Together these used 45 vCPU-minutes."]}}